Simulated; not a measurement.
{"molecule": "HfCp(NMe2)2", "what": "The cross section and rate for the ionisation of (cyclopentadienyl)bis(dimethylamido)hafnium by electrons, with its polarisability, in the gas", "formula": "C9H17HfN2", "ligands": {"Cp": "cyclopentadienyl", "NMe2": "dimethylamido"}, "about": "Each species is calculated as one molecule in vacuum, in its lowest form found. Molecules are chosen to fill series, and some have never been made.", "series": ["The ions of MCp(NMe2)2, in the gas", "The ions of Hf(NMe2)2X, in the gas", "The ions of HfCpX2, in the gas", "The ions of HfCp(NMe2)ₙ, in the gas"], "method": {"structure": "The lowest form found of the neutral, a doublet, from starts that the learned potential OrbMol-v2 proposed. It was relaxed in ωB97X-D3(BJ), in PySCF.", "cross_section": "The binary-encounter-Bethe (BEB) model of Kim and Rudd (Phys. Rev. A 50, 3954), a formula with no fitted constant, on the binding and kinetic energies of Hartree–Fock orbitals from PySCF 2.15.1. Those are in def2-TZVP. The level with the largest share (100%) of the orbital that ωB97X-D3(BJ)'s ion lacks is moved to ωB97M-V's vertical ionisation energy, as is any that lies above that, and the others keep Hartree–Fock's energies, which are often too deep. The rates depend strongly on those levels, so they're rougher than the peak. It's the total over all the ions that a collision gives, but leaves out excitation followed by autoionisation. Orbitals of like energies are listed together. Atoms beyond Ne have that basis uncontracted, and SBKJC core potentials, after Huo and Kim (Chem. Phys. Lett. 319, 576). Ionisation from those cores is left out.", "on_G₀W₀'s_levels": "The same sum, on ωB97X-D3(BJ)'s orbitals in that basis, with their binding energies from PySCF's G₀W₀ (density-fitted, by analytic continuation), and with no level moved. Each estimates a band of the photoelectron spectrum, without spin–orbit coupling, though beyond about 20 eV a real band often breaks up into satellites. Levels that DFT puts deeper than 40 eV only keep DFT's energies, and are marked so. A level's make-up is Löwdin's, in the free atoms' orbitals. Each spin has levels of its own, which only roughly stand for the ion's multiplets.", "dipole_and_polarisability": "ωB97M-V without its VV10 term, in PySCF, with all electrons in x2c-TZVPPall and diffuse functions. The polarisability is the electronic part alone, from the dipole in small static fields."}, "checks_against_measurements": ["On 1 measured peak cross section of a transition metal's compound, BEB on Hartree–Fock's levels is off by 0.30 Å² (2.0%), but that is too few to judge. BEB on G₀W₀'s levels is off by 9.7%.", "The rates, and the cross sections away from the peak, aren't checked.", "On 23 measured first photoelectron bands of transition metals' compounds (mostly closed shells), G₀W₀ is off by a mean of 0.25 eV (2.6%) and at most 0.7 eV, which passes the limit of 5% that was set beforehand. Their deeper levels aren't checked.", "On 16 measured polarisabilities (of hydrides, halides, three metallocenes and OsO4), ωB97M-V is off by a mean of 0.31 Å³ (3.6%), which passes the limit of 6% that was set beforehand, as do its trends. It had no case like this one, so this counts as unchecked."], "vertical_ionisation_energy_eV": {"ωB97M-V": 5.42, "PBE0-D3(BJ)": 5.45, "r²SCAN-D4": 5.53, "B2GP-PLYP-D3(BJ)": 5.36}, "Hartree–Fock_orbitals_[binding_eV,kinetic_eV,electrons]": [[6.3, 25.1, 1, "moved to the ionisation energy"], [8.8, 37.6, 2], [9.0, 36.1, 2], [9.3, 30.2, 3], [9.3, 36.0, 1], [12.1, 41.2, 4], [13.5, 33.9, 4], [14.3, 28.0, 4], [14.5, 35.9, 4], [14.8, 26.5, 2], [15.2, 34.0, 4], [15.9, 33.7, 4], [16.5, 26.9, 6], [17.1, 27.2, 2], [19.4, 25.8, 2], [20.3, 35.6, 4], [22.1, 39.7, 4], [25.5, 36.7, 4], [26.4, 41.1, 4], [31.5, 46.5, 4], [32.1, 39.1, 2], [42.5, 44.2, 1], [43.8, 42.5, 5], [80.1, 33.0, 2], [305.8, 435.9, 18], [422.0, 601.9, 4]], "BEB_cross_section_Å²": {"8 eV": 0.842, "10 eV": 1.92, "12 eV": 3.6, "15 eV": 6.42, "20 eV": 12.7, "30 eV": 22.1, "50 eV": 29.7, "70 eV": 31.3, "100 eV": 30.3, "200 eV": 24.0, "500 eV": 14.0, "1000 eV": 8.49}, "its_peak": {"eV": 72, "Å²": 31.3}, "BEB_rate_coefficient_for_Maxwellian_electrons_m³_per_s": {"kT = 2 eV": {"value": 2.7e-15, "with_the_methods'_highest_and_lowest_ionisation_energies": [2.5e-15, 2.7e-15]}, "kT = 3 eV": {"value": 1.2e-14, "with_the_methods'_highest_and_lowest_ionisation_energies": [1.2e-14, 1.2e-14]}, "kT = 5 eV": {"value": 5.5e-14, "with_the_methods'_highest_and_lowest_ionisation_energies": [5.4e-14, 5.6e-14]}, "kT = 10 eV": {"value": 2.4e-13, "with_the_methods'_highest_and_lowest_ionisation_energies": [2.4e-13, 2.4e-13]}}, "on_G₀W₀'s_levels": {"G₀W₀_levels_[binding_eV,kinetic_eV,electrons,make-up]": [[5.4, 25.4, 1, "68% Hf 5d, 23% Hf 6s"], [7.9, 40.2, 2, "68% N 2p"], [8.2, 39.2, 2, "62% N 2p"], [8.9, 32.3, 3, "83% C 2p"], [9.1, 30.5, 1, "86% C 2p"], [11.0, 42.2, 4, "43% N 2p, 22% C 2p"], [12.7, 34.3, 4, "52% C 2p, 33% H 1s"], [13.1, 35.9, 4, "75% C 2p, 22% H 1s"], [13.4, 28.8, 6, "70% C 2p, 25% H 1s"], [13.7, 34.6, 4, "70% C 2p, 26% H 1s"], [14.7, 34.9, 4, "48% C 2p, 28% N 2p"], [15.2, 27.2, 6, "52% C 2p, 26% H 1s"], [15.7, 27.3, 2, "50% C 2p, 22% H 1s"], [17.5, 26.2, 2, "56% C 2p, 30% H 1s"], [17.9, 36.3, 4, "49% C 2p, 25% C 2s"], [19.6, 40.8, 4, "32% H 1s, 22% C 2p"], [22.5, 40.7, 6, "52% C 2s"], [22.6, 37.4, 2, "47% C 2s, 32% H 1s"], [26.7, 47.1, 4, "38% N 2s, 30% C 2s"], [26.9, 39.7, 2, "57% C 2s, 22% C 2p"], [38.9, 42.9, 4, "97% Hf 5p"], [39.2, 42.7, 1, "96% Hf 5p"], [40.0, 42.5, 1, "95% Hf 5p", "DFT's"], [71.9, 33.5, 2, "97% Hf 5s", "DFT's"], [279.8, 435.5, 18, "99% C 1s", "DFT's"], [391.1, 601.4, 4, "100% N 1s", "DFT's"]], "BEB_cross_section_Å²": {"8 eV": 0.836, "10 eV": 2.45, "12 eV": 4.46, "15 eV": 8.27, "20 eV": 15.9, "30 eV": 26.5, "50 eV": 34.6, "70 eV": 35.9, "100 eV": 34.5, "200 eV": 27.0, "500 eV": 15.6, "1000 eV": 9.44}, "its_peak": {"eV": 69, "Å²": 36.0}, "BEB_rate_coefficient_for_Maxwellian_electrons_m³_per_s": {"kT = 2 eV": 3.2e-15, "kT = 3 eV": 1.5e-14, "kT = 5 eV": 6.8e-14, "kT = 10 eV": 2.9e-13}, "agreement": "Its first level, at 5.44 eV, is within 1% of ωB97M-V's vertical ionisation energy. Its peak is 15% above that on Hartree–Fock's levels, and its rate at kT = 3 eV is 23% above theirs."}, "in_ωB97M-V": {"dipole_moment_D": 0.25, "mean_polarisability_Å³": 25.2}, "atoms_in_ωB97X-D3(BJ)_Å": "Hf 0.000 0.000 0.000; C -1.293 -2.064 0.773; C -2.222 -1.249 0.094; C -2.343 -0.020 0.804; C -1.498 -0.105 1.948; C -0.824 -1.355 1.913; H -0.960 -3.055 0.464; H -2.735 -1.496 -0.835; H -3.021 0.797 0.559; H -1.363 0.669 2.705; H -0.117 -1.728 2.654; C 0.171 -2.112 -2.452; N 0.553 -0.905 -1.753; C 1.581 -0.180 -2.487; H -0.213 -1.890 -3.467; H 1.029 -2.804 -2.573; H -0.618 -2.650 -1.907; H 1.239 0.091 -3.505; H 1.843 0.763 -1.978; H 2.512 -0.772 -2.595; C 2.718 1.470 0.546; N 1.273 1.494 0.622; C 0.777 2.685 1.283; H 3.185 1.528 1.550; H 3.117 2.314 -0.052; H 3.071 0.535 0.079; H -0.326 2.679 1.324; H 1.074 3.609 0.749; H 1.151 2.770 2.324", "run_times": ["ωB97X-D3(BJ) relaxations of a neutral species, with its vibrations, and its single points in four functionals and with spin–orbit coupling, and its ions at that structure, its Hartree–Fock orbitals and its dipole in small fields, in PySCF (29 atoms): 2,848 s on 16 vCPUs (Intel Xeon).", "ωB97X-D3(BJ) single points of a neutral and its cation, with the neutral's Hartree–Fock orbitals and G0W0 levels, in PySCF (29 atoms): 919 s on 16 vCPUs (AMD EPYC)."]}